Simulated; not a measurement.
{"formula": "Ga2Te5", "space_group": "I4/m", "property": "a calculation that gave no result", "of": {"calculation": "a search for hops in a learned potential", "settings": {"ion": "Te", "by": "vacancy", "charge": 0}}, "method": {"name": "a search for hops in a learned potential, for the crystal as relaxed in r²SCAN+rVV10", "program": "UPET 0.3.1, and the DFT code"}, "notes": ["The remaining notes are on the crystal's structure and ground state.", "Without spin–orbit coupling, a narrow gap in r²SCAN+rVV10 of a compound of Sb, Te, Hg or Tl can be too wide as well as too narrow."], "caution": "The crystal's structure or ground state is in some doubt; see the notes after the results.", "structure": {"cell": {"a": 8.004, "c": 6.862}, "sites": [["Ga", "4d", 0, 0.5, 0.25], ["Te", "2a", 0, 0, 0], ["Te", "8h", 0.1855, 0.3303, 0]], "relaxed_in": "r²SCAN+rVV10", "starting_structure": "a calculated one from the Materials Project"}, "ground_state": {"method": "r²SCAN+rVV10", "program": "dft", "energy_above_hull_meV_per_atom": 0, "magnetic_order": "none"}, "notes_on_the_results": {"notes": ["No barrier is given for Te by vacancies in a neutral cell, since the search in the learned potential failed to reach the saddle of a hop that may decide the barrier, and a second search, in PET-OMat, gave no sound path either. So DFT had no sound path to calculate. The search ran in the learned potential PET-MAD, in a supercell of 56 atoms that repeats every 13.2 Å, with the crystal's lattice held. The vacancy and its saddles were then relaxed again in a cell of 224 atoms (21.1 Å), whose energies are given. The potential has no notion of charge. The vacancy is lowest at Te1. It is 1.03 eV higher at Te2. Energies are counted from the vacancy's lowest form. The vacancy's lowest hops are one from Te1 to Te2, of 3.03 Å along ⟨120⟩, with its saddle at 1.21 eV; one from Te2 to Te2, of 4.03 Å along ⟨110⟩, at 1.87 eV; one from Te2 to Te2, of 3.81 Å, at 1.94 eV; one from Te2 to Te2, of 4.04 Å in the ab plane, at 2.33 eV in the smaller cell; one from Te2 to Te2, of 4.46 Å, at 2.82 eV. A saddle that is given only for the smaller cell couldn't be followed into the larger. Of 7 candidate hops, 6 were followed to a saddle. As the potential relaxes them, without DFT, the hops that it followed to a saddle cross the crystal in the ab plane at 1.87 eV, which is at best an upper limit. That figure doesn't count as a value. Halfway along, and roughly relaxed by the potential in the smaller cell, one hop whose saddle wasn't reached lies at 1.54 eV. The search broke down there, so that is no result. Its band had its highest image at 1.68 eV when given up, which is no result either. The search was then repeated with PET-OMat as the potential. As the potential relaxes them, without DFT, the hops that it followed to a saddle cross the crystal in the ab plane at 1.87 eV, which is at best an upper limit. That figure doesn't count as a value. Halfway along, and roughly relaxed by the potential in the smaller cell, one hop whose saddle wasn't reached lies at 1.51 eV. The search broke down there, so that is no result. Its band had its highest image at 1.69 eV when given up, which is no result either. Every barrier, place, length and energy here, but the perfect crystal's, comes from structures that the learned potential relaxed and DFT didn't. Fixed settings of the search for hops, unless a run says otherwise: BFGS relaxes the defect's forms to 0.015 eV/Å or for 150 steps, whichever comes first. A band starts with 5 to 9 images between its ends, and has springs of 1 eV/Å² and the improved tangent. FIRE moves it to 0.3 eV/Å or for 25 steps, and then, with its top image climbing and looser limits for the others, to 0.04 eV/Å or for 80 steps. A band that passes a resting place is split there. A top image that hasn't settled is then moved on its own, by BFGS. A hop is given up if its ends relax to other places, if over 0.12 eV/Å is left on its top image, or if an atom jumps over 2.2 Å between images. In a larger cell BFGS relaxes each form and saddle to 0.01 eV/Å or for 110 steps, with a saddle kept from moving along its band. Any band still running 120 minutes into the search is stopped, and so is any relaxation at 180 minutes. Within one search, any second potential only recalculates the energies, with no atom moved, and its figures aren't given here.", "The remaining notes are on the crystal's structure and ground state.", "Only estimates put some other structures of this formula higher, so one may still be lower. They rest on stored DFT results in the DFT code's r²SCAN, shifted by a fit to the scale of the DFT code's r²SCAN+rVV10. Only the shift depends on structures that a learned potential relaxed."]}, "run_times": {"this_calculation": ["The learned potential PET-MAD, relaxations and nudged elastic bands for a vacancy's hops (55 atoms, at least 6 paths, minima and saddles relaxed again with 223 atoms): 7.7 min on 16 vCPUs (Intel Xeon).", "The learned potential PET-OMat, relaxations and nudged elastic bands for a vacancy's hops (55 atoms, at least 5 paths, minima and saddles relaxed again with 223 atoms): 4.3 min on 16 vCPUs (AMD EPYC).", "Together these used 3.2 vCPU-hours."]}}